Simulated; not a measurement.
{"formula": "Nd2ZrSe5", "space_group": "Pnma", "property": "orbital make-up of the electronic states", "method": {"name": "r²SCAN, with Löwdin's projections of the states", "program": "our DFT code", "known_error": "In our tests on 61 crystals, our DFT code and VASP agreed within 0.05 eV on a centre and 1 point on a share nine times in ten, but another choice of orbitals often changes a share by 10 to 60% of itself, and typically moves a centre by 0.1 eV, or by 0.3 for an early metal's d and 0.7 for a metal's p."}, "notes": ["Our DFT code projects the states on free atoms' orbitals, made orthogonal by Löwdin's method, and our own script averages over energy, so counts and shares are approximate.", "A shell's centre is the mean energy of the middle 80% of its filled states, over all its element's atoms, and its marks are the means around their 10% and 90% points. Its count includes its share of the bonds, so a formally empty shell has one too.", "Energies are from the valence-band top, and states are counted down to −17 eV. A shell may have gaps between its marks, so its centre is a mean and needn't be a level. Weight in a distant band can pull a mark far out, and the centre too.", "The shares of the highest filled and the lowest empty state are means over any states that are degenerate with them. Those within 0.3 eV can differ, since a flatter band nearby can outweigh that state.", "The rest of the states lies in shells that aren't named, such as most elements' outer s, or in no orbital, as between the atoms. Most metals' empty p shells aren't projected on, so their neighbours' counts and shares take in part of that weight.", "The d shell of Nd is wide enough to take in part of the neighbours' states, so its weight in the filled states can be too high.", "These states are calculated without spin–orbit coupling, which would split Se 4p.", "The remaining notes are on the crystal's structure and ground state.", "Nd is calculated as trivalent, with its 4f electrons held in the core, so their moment and levels are left out. Its PAW file is pslibrary's, regenerated with an added f projector that was set by agreement with VASP."], "structure": {"cell": {"a": 12.259, "b": 8.311, "c": 7.743}, "sites": [["Nd", "8d", 0.1777, 0.0028, 0.0303], ["Zr", "4c", 0.4931, 0.25, 0.0775], ["Se", "4c", 0.2066, 0.25, 0.3176], ["Se", "4c", 0.3183, 0.25, 0.8382], ["Se", "4c", 0.4957, 0.25, 0.4455], ["Se", "8d", 0.0882, 0.0367, 0.6633]], "relaxed_in": "r²SCAN", "starting_structure": "a calculated one from the Materials Project"}, "values": {"filled_shells": {"Nd 5d": {"electrons_per_atom": 1.9, "centre_eV": null, "lower_mark_eV": null, "upper_mark_eV": -1.2}, "Zr 4d": {"electrons_per_atom": 2.6, "centre_eV": null, "lower_mark_eV": null, "upper_mark_eV": -1.1}, "Se 4p": {"electrons_per_atom": 4.6, "centre_eV": -2.55, "lower_mark_eV": -4.3, "upper_mark_eV": -0.9}}, "shares_within_0.3_eV_of_the_valence_band_top_percent": {"Se 4p": 90, "Zr 4d": 4, "Nd 5d": 4, "the rest": 3}, "shares_within_0.3_eV_of_the_conduction_band_bottom_percent": {"Nd 5d": 65, "Zr 4d": 16, "Se 4p": 10, "the rest": 9}, "shares_of_the_highest_filled_state_percent": {"Se 4p": 94, "Nd 5d": 2, "Zr 4d": 1, "the rest": 2}, "shares_of_the_lowest_empty_state_percent": {"Nd 5d": 75, "Se 4p": 9, "Zr 4d": 7, "the rest": 8}}, "ground_state": {"method": "r²SCAN", "program": "our DFT code", "energy_above_hull_meV_per_atom": 0, "magnetic_order_without_4f_moments": "none"}, "notes_on_the_results": {"notes": ["Part of Nd 5d lies far down, among the s bands, which pull its lower mark down to −10.8 eV, and can pull its centre too, which comes out at −3.40 eV, so neither is given as a value.", "Part of Zr 4d lies far down, among the s bands, which pull its lower mark down to −8.7 eV, and can pull its centre too, which comes out at −2.91 eV, so neither is given as a value.", "The remaining notes are on the crystal's structure and ground state.", "At its size, the gap in r²SCAN is typically 20 to 40% too narrow, by our tests, and can be under half the real one."]}, "run_times": {"this_property": ["Our DFT code, r²SCAN single point with density of states (32 atoms, 36 k-points, 245-point k-mesh for the density of states): 4.2 min on 16 vCPUs (Intel Xeon)."]}}